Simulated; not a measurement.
{"material": "amorphous Zn₇₄Sn₁₉Ga₇ oxide", "family": "amorphous oxide semiconductors", "design": {"base": "Zn", "second": "Ga", "second_percent": 7, "third": "Sn", "third_percent": 19, "fourth": null, "fourth_percent": 0}, "nominal_atomic_percent": {"Ga": 3.15, "O": 55.06, "Sn": 8.54, "Zn": 33.26}, "method": "One cell of this glass, which learned potentials quenched from the melt and DFT then relaxed. One cell's values scatter about the glass's. Springs kept the hot anions from pairing. So fast a quench leaves more disorder than a real glass has, and the composition may really crystallise or unmix. VASP then calculated the cells in r²SCAN+rVV10 at one k-point, without spin. A cell counts as relaxed if no force is over 0.15 eV/Å. A learned potential proposes how the ions follow a strain or a field, and directions in which it slides are pinned. That can leave one cell's modulus a fifth too high. The moduli are Voigt's averages, an upper bound. Neighbours are counted within 1.32 times the cation's usual distance to its three nearest anions, and their means are over the cations. The mean bond length averages each kind of bond's median. The formation energy is from the elements' crystals and molecules, whose runs had their own cutoff and k-meshes, with no correction. The electrons' responses are plain r²SCAN's. ε∞ is from our DFT code, by perturbation theory on a 3×3×3 mesh, with the cells as VASP had relaxed them. The ions' part of κ is VASP's, with Born charges from a finite field at one k-point. The spectrum is VASP's, of independent electrons on a 3×3×3 mesh, with the empty bands raised by HSE06's shift. Tauc's line is fitted where α is 30,000 to 200,000 per cm, and no gap is given where it ends well below the cells' lowest transitions. The index is at 633 nm, from our DFT code's ε∞, with that spectrum's dispersion.", "check_against_measurements": {"summary": "Against measurements on dense films and bulk glasses of oxides and oxynitrides, this method's mean error, and its root-mean-square error in a change, were: density 1% low and 5% (45 cases); Young's modulus 18% low and 21% (29 cases); index 1% high and 3% (34 cases); dielectric constant κ 3% low and 37% (76 cases); Tauc gap 13% low and 23% (31 cases, and 1 with no value). Over amorphous materials of all sorts, they were 1% high and 2% for 50 bond lengths, and 1% high and 13% for 53 coordination numbers. No formation energy or thermal conductivity was compared. Those cases had ε∞ from VASP's finite field at one k-point, so the index and κ with our DFT code's ε∞ haven't been compared with measurements.", "properties": {"density": {"bar": "met", "least_change_taken_as_resolved": "12%"}, "Young's modulus": {"bar": "missed, with an error in a change of 21% (23% among films), against a bar of 11% and 64% for predicting no change", "least_change_taken_as_resolved": "26%"}, "refractive index": {"bar": "missed, with an error in a change of 4.1% among films, against a bar of 3.5% and 19% for predicting no change", "least_change_taken_as_resolved": "7%"}, "dielectric constant κ": {"bar": "missed, with an error in a change of 37% (45% among films), against a bar of 15% and 90% for predicting no change", "least_change_taken_as_resolved": "57%"}, "mean bond length": {"bar": "missed, with an error in a change of 2.7% among films, against a bar of 2% and 22% for predicting no change", "least_change_taken_as_resolved": "4%"}, "mean coordination number": {"bar": "missed, with an error in a change of 13% (15% among films), against a bar of 10% and 69% for predicting no change", "least_change_taken_as_resolved": "17%"}}}, "atoms_in_the_cell": {"Ga": 4, "O": 55, "Sn": 8, "Zn": 33}, "density_g_per_cm3": 5.851, "youngs_modulus_gpa": 104.932, "mean_coordination": 4.511, "mean_bond_length_angstrom": 2.002, "formation_energy_ev_per_atom": -1.659, "static_dielectric_constant": 13.828, "refractive_index": 2.101, "bulk_modulus_gpa": 107.09, "shear_modulus_gpa": 39.251, "electronic_dielectric_constant": 4.185, "hse06_gap_between_levels_at_gamma_ev": 2.373, "failures": [], "structure_from_the_learned_potential": {"cubic_cell_side_angstrom": 10.695, "positions_angstrom": {"Ga": [[5.459, 6.097, 1.531], [1.482, 0.379, 3.353], [2.22, 4.687, 7.62], [3.634, 10.299, 6.896]], "O": [[3.493, 1.216, 7.721], [0.705, 3.301, 7.127], [5.611, 3.563, 8.081], [4.49, 4.569, 0.883], [9.742, 3.668, 1.58], [0.924, 1.291, 9.947], [8.387, 2.215, 7.086], [7.907, 8.849, 2.435], [2.848, 3.875, 9.096], [8.468, 4.851, 7.129], [1.859, 6.613, 2.496], [7.419, 6.086, 1.703], [0.783, 5.966, 8.074], [4.64, 7.7, 2.213], [5.873, 10.325, 0.285], [7.326, 10.057, 8.122], [8.273, 8.056, 10.157], [7.446, 7.018, 4.912], [0.363, 8.927, 9.496], [7.766, 3.954, 4.063], [2.534, 7.014, 10.266], [5.434, 7.06, 10.554], [6.134, 6.889, 7.726], [5.111, 2.414, 2.8], [2.049, 9.316, 3.479], [10.098, 9.279, 4.513], [9.953, 0.044, 7.448], [1.726, 3.927, 0.972], [3.838, 7.315, 4.86], [10.659, 8.647, 1.608], [4.57, 10.324, 5.359], [5.047, 10.235, 2.779], [9.65, 3.254, 9.345], [3.429, 6.209, 7.594], [2.677, 1.183, 2.307], [9.166, 7.969, 7.362], [10.103, 6.084, 0.336], [7.493, 10.539, 4.878], [2.016, 9.287, 6.933], [2.461, 9.742, 0.405], [1.089, 6.903, 5.268], [5.831, 2.293, 5.396], [3.06, 3.866, 6.138], [1.426, 1.004, 5.089], [3.925, 1.997, 0.188], [5.135, 5.401, 3.413], [10.683, 0.599, 2.247], [10.273, 3.173, 4.473], [4.147, 9.228, 8.45], [9.812, 6.551, 3.024], [2.402, 3.902, 3.584], [7.703, 1.215, 2.554], [7.348, 4.9, 9.802], [9.192, 10.668, 10.514], [6.946, 2.225, 10.067]], "Sn": [[5.892, 0.842, 4.007], [0.608, 7.887, 3.533], [3.355, 3.018, 1.951], [9.097, 9.418, 8.842], [8.967, 7.521, 1.294], [0.435, 10.333, 0.462], [7.639, 3.345, 8.561], [1.42, 3.034, 5.193]], "Zn": [[8.55, 4.651, 0.508], [6.068, 8.939, 1.627], [9.007, 10.494, 2.928], [8.146, 8.753, 4.569], [5.614, 6.882, 4.624], [4.496, 2.538, 6.75], [8.775, 3.51, 5.676], [2.836, 5.117, 10.548], [8.943, 2.694, 3.013], [3.952, 9.065, 3.925], [7.468, 0.834, 0.574], [5.842, 3.732, 4.02], [8.15, 5.716, 3.563], [7.007, 6.762, 9.502], [5.143, 5.296, 7.604], [0.459, 5.176, 1.939], [10.414, 1.777, 8.197], [4.224, 7.304, 9.094], [0.203, 2.84, 0.247], [5.301, 3.221, 10.246], [0.451, 10.169, 6.036], [2.685, 7.51, 6.35], [2.288, 9.216, 9.133], [4.057, 0.227, 1.092], [2.889, 7.933, 1.301], [10.152, 4.616, 8.069], [3.14, 5.752, 3.769], [7.902, 0.437, 6.638], [5.802, 9.894, 9.17], [7.804, 6.676, 6.846], [0.618, 6.945, 9.831], [10.68, 7.182, 6.714], [2.714, 1.938, 9.349]]}}, "structure_relaxed_by_dft": {"cubic_cell_side_angstrom": 10.658, "positions_angstrom": {"Ga": [[5.447, 6.061, 1.543], [1.458, 0.38, 3.349], [2.221, 4.665, 7.592], [3.612, 10.258, 6.856]], "O": [[3.454, 1.217, 7.68], [0.722, 3.314, 7.117], [5.603, 3.564, 8.005], [4.465, 4.56, 0.885], [9.716, 3.644, 1.597], [0.913, 1.286, 9.909], [8.41, 2.212, 7.072], [7.877, 8.803, 2.433], [2.9, 3.865, 9.062], [8.425, 4.848, 7.15], [1.87, 6.591, 2.469], [7.403, 6.055, 1.71], [0.785, 5.959, 8.056], [4.631, 7.666, 2.255], [5.85, 10.28, 0.273], [7.299, 10.012, 8.044], [8.253, 8.014, 10.106], [7.418, 6.982, 4.919], [0.349, 8.903, 9.469], [7.745, 3.931, 4.064], [2.545, 7.029, 10.206], [5.422, 7.08, 10.561], [6.085, 6.872, 7.754], [5.044, 2.417, 2.845], [2.041, 9.283, 3.466], [10.084, 9.223, 4.514], [9.921, 0.046, 7.426], [1.72, 3.93, 0.936], [3.825, 7.304, 4.858], [10.624, 8.614, 1.604], [4.57, 10.298, 5.326], [5.036, 10.206, 2.745], [9.597, 3.259, 9.343], [3.416, 6.19, 7.568], [2.623, 1.196, 2.273], [9.129, 7.954, 7.305], [10.059, 6.043, 0.326], [7.525, 10.505, 4.808], [1.991, 9.24, 6.915], [2.448, 9.714, 0.41], [1.09, 6.821, 5.235], [5.882, 2.252, 5.403], [3.084, 3.853, 6.094], [1.443, 0.996, 5.096], [3.924, 1.993, 0.187], [5.116, 5.366, 3.419], [10.6, 0.599, 2.259], [10.243, 3.151, 4.483], [4.135, 9.211, 8.412], [9.794, 6.51, 3.015], [2.343, 3.91, 3.549], [7.635, 1.242, 2.526], [7.232, 4.819, 9.834], [9.143, 10.633, 10.474], [6.857, 2.13, 9.938]], "Sn": [[5.889, 0.841, 3.967], [0.618, 7.844, 3.517], [3.333, 3.02, 1.929], [9.06, 9.387, 8.798], [8.939, 7.488, 1.286], [0.422, 10.305, 0.469], [7.601, 3.322, 8.527], [1.432, 3.023, 5.178]], "Zn": [[8.52, 4.616, 0.518], [6.05, 8.886, 1.591], [8.92, 10.461, 2.931], [8.157, 8.694, 4.605], [5.598, 6.891, 4.547], [4.503, 2.501, 6.715], [8.748, 3.523, 5.673], [2.834, 5.137, 10.495], [8.927, 2.663, 3.024], [3.942, 9.043, 3.895], [7.432, 0.834, 0.558], [5.821, 3.719, 4.052], [8.138, 5.686, 3.569], [6.984, 6.697, 9.51], [5.107, 5.275, 7.495], [0.472, 5.135, 1.96], [10.372, 1.784, 8.164], [4.268, 7.299, 9.035], [0.204, 2.836, 0.247], [5.265, 3.24, 10.162], [0.443, 10.135, 6.02], [2.665, 7.478, 6.332], [2.281, 9.177, 9.103], [4.041, 0.228, 1.081], [2.898, 7.913, 1.294], [10.118, 4.621, 8.087], [3.124, 5.735, 3.78], [7.896, 0.452, 6.58], [5.783, 9.932, 9.111], [7.747, 6.669, 6.854], [0.619, 6.934, 9.813], [10.645, 7.15, 6.679], [2.705, 1.929, 9.321]]}}, "run_times": ["r²SCAN response to a field in our DFT code, 4 runs (98 to 100 atoms): 27 to 33 s each on one H100."]}